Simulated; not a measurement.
{"formula": "FrZnBr3", "space_group": "C2/m", "property": "refractive index and optical absorption", "method": {"name": "r²SCAN+rVV10 by independent particles, moved to HSE06's gap, without excitons, local fields, phonons or spin–orbit coupling", "program": "dft", "known_error": "In our tests on 54 crystals with direct gaps over 1.2 eV, it missed the refractive index measured below the gap by 3% on average, while Abbe numbers were about a quarter too high, and absorption near the edge was often only half the measured."}, "notes": ["The onsets rest on HSE06's gap, which is too narrow in such halides, and leave out excitons, which lower a real edge and so take back part of that error. In our tests on five, that gap lay from 1.5 eV under the measured edge of absorption to 0.3 above it.", "The remaining notes are on the crystal's structure and ground state.", "Nearly all the compounds of Fr from which the hull is built are copies of like elements' compounds, so a missing competing phase is likelier than usual.", "The gap of a halide in r²SCAN+rVV10 is typically 25 to 35% too narrow, by our tests.", "With spin–orbit coupling a gap in r²SCAN+rVV10 is usually too narrow, so it needn't be nearer the real one than the gap without."], "caution": "Some of these results are doubtful; see the notes after them.", "values": {"refractive_index_at_long_wavelengths": 1.79, "electronic_permittivity": 3.19, "refractive_index_at_589_nm": 1.82, "refractive_index_at_589_nm_by_polarisation": {"at 39° from a": 1.79, "along b": 1.83, "at 39° from c": 1.83}, "birefringence_at_long_wavelengths": 0.039, "birefringence_at_589_nm": 0.042, "abbe_number": 34, "onset_of_direct_absorption_at_1_per_μm_eV": 4.95, "onset_above_band_gap_eV": 0.11, "onset_of_direct_absorption_at_10_per_μm_eV": 5.71, "direct_absorption_at_589_nm_per_μm": 0, "efficiency_of_an_ideal_solar_cell_0.5_μm_thick_by_direct_absorption_percent": 0.0}, "structure": {"cell": {"a": 11.791, "b": 10.193, "c": 5.881, "beta": 89.86}, "sites": [["Fr", "4i", 0.1755, 0, 0.7357], ["Zn", "4g", 0, 0.339, 0], ["Br", "4i", 0.3911, 0, 0.2254], ["Br", "8j", 0.1175, 0.2126, 0.2394]], "relaxed_in": "r²SCAN+rVV10", "starting_structure": "a guess, made by putting other elements into another crystal's structure, with its cell estimated from like compounds, by learned potentials and a fit to DFT's volumes"}, "ground_state": {"method": "r²SCAN+rVV10", "program": "dft", "energy_above_hull_meV_per_atom": 0, "magnetic_order": "none"}, "notes_on_the_results": {"notes": ["Every transition is moved up by 0.69 eV, which makes the least direct gap 4.84 eV, as in HSE06. That is also its band gap.", "The transition across r²SCAN+rVV10's least direct gap, at Γ, is allowed: its Kane energy 2|p|²/m is 2.35 eV, as a mean over polarisations.", "Some polarisation reaches 1 per μm at 4.85 eV, and at 5.08 eV all of them do, a spread of 0.23 eV. The first polarisation lies at 24° from a and the last at 21° from c, 88° apart.", "Up to 12 eV, the mean ε₂, smoothed by 0.1 eV, has peaks of 2.3 at 6.4 eV and 4.6 at 8.3 eV.", "Spin–orbit coupling, which is left out, narrows the least direct gap by 0.15 eV, and may move the onsets by as much."]}, "run_times": {"this_property": ["HSE06 single point (10 atoms, 16 k-points): 13 s on 16 vCPUs (Intel Xeon).", "r²SCAN+rVV10 single point with independent-particle optics, 2 runs (10 atoms, 54 k-points): 89 s (1 k-point for the optics, 29 empty bands) and 13 min (61 empty bands, k·p interpolation between the k-points) on 4 vCPUs (Intel Xeon).", "Together these used 60 vCPU-minutes."]}}